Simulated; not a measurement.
{"film": "amorphous In–Zn oxide (In:Zn = 2:1)", "defect": "one H in an oxygen vacancy", "method": "Plane-wave PAW DFT in VASP 6.6.1, with the potentials In_d, Ga_d_GW, Zn, O and H, at 450 eV, in a periodic amorphous cell of about 72 metal atoms, made self-consistent at the one k-point (¼, ¼, ¼). Each run begins with a rough one in PBEsol, which in a charged cell gives a BRMIX warning, as it starts from neutral atoms. Every run is a single point at a structure that r²SCAN relaxed in our DFT code, in a cell that a learned potential had quenched. A defect's structure is a minimum from a search about one site. It needn't be the lowest there, nor its charge the stable one. The cell has one defect for about 100 O, and a uniform background cancels any charge. Its O are matched to the perfect film's by the least movement, which also names any vacant site, and a distance from the defect is from the nearest of that site and its H. r²SCAN and LAK are meta-GGAs, and HSE06 is a screened hybrid. A shift is a core electron's binding energy, as XPS sees it, less its element's mean in the perfect cell. An initial-state shift has no hole, and is that of the depth of r²SCAN's 1s level, for the metals too. A shift with the hole comes from the cost in total energy of taking an electron from one atom's O 1s, In 3d, Ga 2p or Zn 2p shell and out of the cell, while the valence electrons relax, without spin, and the atoms and the other core electrons are held. That cost less the 1s level's depth is set against its mean over eight O, or two atoms of that metal, drawn at random from the perfect cell, and the difference is added to the initial-state shift. A defect's cell is aligned with the perfect one on the levels of the half of the atoms that lie furthest from the defect. The atoms described are any hydroxyl's O, the nearest metal to any H on metal and, where electrons are trapped, the nearby metal or pair of metals whose spheres gain most s electrons in r²SCAN. Beside an H, those must also match the metals that hold the electrons in our DFT code. If that leaves no O or no metal, the most changed one is added, which is that within 4 Å whose 1s level the defect moves most, up or down. In, Ga and Zn count as bonded to O within 2.65, 2.35 and 2.5 Å, and to H within 2.45, 2.2 and 2.25, and H to O within 1.3.", "film's_making": "The film is modelled by 8 cubic, periodic and stoichiometric cells of 168 atoms, with no surface and no hydrogen of their own. A learned potential cooled each from a melt, at 30 K/ps from 1,900 to 700 K, at no pressure. Most compositions were cooled more slowly, but those like this one then tend to crystallise. r²SCAN relaxed the cells to zero pressure, though a cube keeps a shear stress of about 1 GPa, and aged them: it put a vacancy (neutral, and +2) or a proton at each O, or a hydride beside each metal atom, relaxed, undid that and relaxed again, and kept any form that was over 0.04 eV lower with no O–O or metal–metal bond. A wider search can still find lower ones. A sputtered or ALD film isn't made so, and its structure may differ.", "known_errors": "An initial-state shift can have the wrong sign beside a defect: in our first 450 or so defects, r²SCAN's hole added 0.4 to 1.0 eV at a hydroxyl, and took 0.3 to 1.0 eV from a metal with trapped electrons, 0.2 ± 0.1 from a hydride's metal and 0.1 ± 0.2 from an O beside a vacancy. Beside a charged defect that was alone, with no free carriers, the shifts would be roughly 0.2 eV higher for each positive charge and lower for each negative one, which can be 100% of them, and that isn't added. The few drawn atoms leave the zero of the shifts with a hole unsure by about 0.04 eV, or 8% of a shift of 0.5 eV. In five defects' cells, a cutoff of 600 eV or four k-points moved r²SCAN's shifts by at most 0.01 eV, or 2% of their mean size. Between gases, such shifts were within about 5% of those of PySCF with all electrons, though each metal had only two or three gases. No larger cell was tried, and no second code has repeated a film.", "lab_check": "Against hydroxyls' measured O 1s shifts in eight crystalline hydroxides and oxyhydroxides, r²SCAN's were 14% (0.16 eV) off on average, mostly too small, which passes our bar of 25%. LAK's and HSE06's were 12% off. In amorphous InGaZnO₄, ZnGa₂O₄ and ZnAl₂O₄, seven separations of O 1s from a metal's line, less the same in that metal's own oxide, were 92% (0.23 eV) off in r²SCAN, which misses that bar, though the sources themselves scatter by 0.1 to 0.3 eV. The shifts of metal–metal bonds in GaSe and InSe had the right sign and were 33% too small, but are too few for a test. No shift at a vacancy or a hydride was checked.", "series": "XPS shifts: single H atoms in oxygen vacancies in amorphous In–Zn oxide (In:Zn = 2:1)", "cell": {"name": "cell 6, site 158", "atoms_with_no_defect": "In48 Zn24 O96", "side_Å": 13.01, "film's_density_g/cm³": 6.48}, "charge": "+1", "hydrogen_is": "H on metal", "metals_about_the_vacant_site_in_the_perfect_film": "In3", "atoms_within_4_Å_of_the_defect_or_described_below,_by_their_numbers_in_this_cell,_xyz_in_Å": "the vacant site: -0.36 -0.63 0.04; H 167: 0.00 0.00 0.00; In 11: 1.62 -0.23 -0.93; In 3: 0.30 -0.14 1.92; O 139: -1.66 -1.40 1.46; In 1: -2.46 -1.87 -0.47; O 137: 2.37 -0.54 1.09; O 150: -1.24 1.45 1.86; O 131: -0.93 -2.95 -1.49; O 94: 0.70 -0.01 -2.83; Zn 55: -0.72 -1.37 -2.94; O 134: -2.47 -0.63 -2.22; Zn 51: 0.78 -3.43 -0.62; Zn 54: -1.92 2.50 0.28; O 111: 2.45 1.66 -1.15; O 147: 2.20 -2.17 -1.36; O 143: 0.51 -3.60 1.26; In 15: -3.02 0.23 1.99; O 78: -1.03 2.96 -1.41; O 152: 1.02 -1.47 3.34; In 22: 0.99 2.78 -2.34; O 81: 1.02 1.29 3.53; In 14: 2.45 -2.56 2.02; O 115: -3.71 1.52 0.39; In 45: -1.62 -3.89 1.97", "atoms": [{"line": "O 1s of atom 115", "is": "the most changed O within 4 Å", "neighbours_(and_how_many_O_each_metal_has)": "Zn at 2.04 Å (4 O), In at 2.15 Å (6 O), In at 2.17 Å (5 O), In at 2.42 Å (6 O)", "from_the_defect_Å": 3.99, "in_the_perfect_film": "Zn at 2.00 Å (4 O), In at 2.19 Å (6 O), In at 2.27 Å (6 O), In at 2.28 Å (6 O)", "moved_from_there_Å": 0.28, "initial-state_shift_in_r²SCAN_eV": 0.71, "of_which_the_change_from_the_perfect_film_eV": 0.51, "shift_with_the_hole_eV": {"r²SCAN": 0.6, "LAK": 0.64, "HSE06": 0.62}}, {"line": "In 3d of atom 11", "is": "the nearest metal to an H on metal", "neighbours": "O at 2.07, 2.07, 2.12 and 2.17 Å; H at 1.88 Å; nearest metal In at 3.14 Å", "from_the_defect_Å": 1.88, "in_the_perfect_film": "O at 2.09, 2.10, 2.10, 2.14 and 2.15 Å; nearest metal Zn at 3.25 Å", "moved_from_there_Å": 0.15, "initial-state_shift_in_r²SCAN_eV": 0.06, "of_which_the_change_from_the_perfect_film_eV": 0.42, "shift_with_the_hole_eV": {"r²SCAN": -0.05, "LAK": -0.09, "HSE06": -0.04}}], "other_atoms_within_4_Å": {"columns": "the atom (and its neighbours), its distance from the defect in Å, its initial-state shift in r²SCAN, and the change in that from the perfect film, in eV", "rows": ["In 3 (5 O and 1 H, was 6 O) 1.95 0.76 0.45", "O 139 (In4, was In3Zn) 2.08 0.48 0.48", "In 1 (5 O) 2.50 0.36 0.21", "O 137 (In4) 2.66 0.18 0.26", "O 150 (In3Zn) 2.66 0.80 0.19", "O 131 (In2Zn2) 2.84 0.40 0.25", "O 94 (In2Zn) 2.91 -0.02 0.07", "Zn 55 (4 O) 3.09 0.12 0.02", "O 134 (In3Zn) 3.10 0.01 0.30", "Zn 51 (4 O) 3.10 -0.18 0.12", "Zn 54 (4 O) 3.16 0.52 0.17", "O 111 (In4) 3.18 0.12 0.03", "O 147 (In2Zn2) 3.30 0.21 0.13", "O 143 (In3Zn) 3.33 -0.06 0.07", "In 15 (5 O, was 6 O) 3.41 0.43 0.23", "O 78 (In2Zn2) 3.44 0.29 0.06", "O 152 (In3Zn) 3.68 -0.23 0.05", "In 22 (6 O) 3.76 0.36 0.02", "O 81 (In4) 3.90 0.33 0.02", "In 14 (6 O) 3.95 -0.23 0.13", "In 45 (6 O) 3.99 0.57 0.40"]}, "initial-state_shifts_in_r²SCAN_of_the_cell's_95_O": {"mean_change_from_the_perfect_film_of_the_13_within_4_Å_eV": 0.19, "greatest_eV": {"here": 0.81, "at_the_same_sites_in_the_perfect_film": 0.66}, "number_over_+0.8_eV": {"here": 2, "at_the_same_sites_in_the_perfect_film": 0}}, "rough_addition_to_the_shifts_beside_the_defect_if_it_were_alone,_with_no_background_or_free_carriers,_as_a_point_charge_in_the_film's_calculated_static_permittivity_eV": 0.18, "mean_seconds_for_one_hole_on_16_vCPUs,_with_the_last_two_starting_from_r²SCAN's_orbitals": {"the start in PBEsol": 236, "r²SCAN": 413, "LAK": 594, "HSE06": 2222}, "run_times": ["r²SCAN ground state, with core levels and field gradients, in VASP, 2 runs (168 atoms): 589 to 650 s each on 16 vCPUs (AMD EPYC, Intel Xeon).", "single points with a core hole in r²SCAN, then LAK, then HSE06, in VASP, 2 runs (168 atoms): 2,809 to 4,124 s each on 16 vCPUs (AMD EPYC, Intel Xeon).", "LAK ground state, with core levels and field gradients, in VASP (168 atoms): 803 s on 16 vCPUs (Intel Xeon).", "HSE06 ground state, with core levels and field gradients, in VASP (168 atoms): 1,827 s on 16 vCPUs (Intel Xeon)."]}